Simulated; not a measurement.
{"defect": "a vacancy of O", "passivant": "Cl", "place": "2.4 Å into the bixbyite In₂O₃ from interface 1, bixbyite In₂O₃(001) under amorphous Al₂O₃", "stack": "amorphous Al₂O₃ on bixbyite In₂O₃(001)", "series": ["the passivants of one O vacancy (at O100, a vacancy of O) in a stack of amorphous Al₂O₃ on bixbyite In₂O₃(001), by the passivant", "Cl at the O vacancy of bixbyite In₂O₃ in a stack of amorphous Al₂O₃ on bixbyite In₂O₃(001), by its depth at interface 1, bixbyite In₂O₃(001) under amorphous Al₂O₃"], "model": "The clean cell has 230 atoms and is 10.2 × 10.2 Å in the plane. It repeats 15 Å of bixbyite In₂O₃ and 12 Å of amorphous Al₂O₃, with no vacuum. The periodic stack has 15 Å of bixbyite In₂O₃(001), at its own lattice, and 12 Å of amorphous Al₂O₃, with two abrupt interfaces and no hydrogen. The glass was melted and quenched between the crystal's faces, with springs to keep the crystal whole, on the learned potential NEP89, and then annealed on the learned potential PET-MAD, while a restraint kept the layers from polarising along the normal. This one was chosen from 8 that r²SCAN relaxed, by their energies, gaps, built-in fields and odd coordinations. r²SCAN aged it by keeping whichever of 140 local disturbances lowered it, and relaxed its atoms and its period. It is one model of many possible local structures. The disorder of so small a cell leaves a built-in field of about 0.5 V/nm in the film, in HSE06, which shifts its levels with depth.", "method": "Plane-wave PAW DFT in our DFT code, with waves that fade out about a cutoff of 510 eV and end at 561, the one k-point (¼, ¼, ¼) and 0.01 eV of Gaussian smearing. The meta-GGA r²SCAN and the screened hybrid HSE06 each relaxed all the atoms, at a fixed lattice. The learned potential PET-MAD, which knows no charge, relaxed 46 starts of the bare defect and 44 with the passivant, and proposed their forms. Rough neutral single points, and then the relaxed states' orbitals, suggested which charges could be stable with the Fermi level between about -0.3 and 2.8 eV on HSE06's scale below. No charge past ±4 was tried, nor past ±2 in a cell that differs from the clean one only by an O atom or an added H. r²SCAN relaxed the likeliest forms, and any that were built by rule, with the charge +2, +1, 0 or −1 when bare and +3, +2, +1 or 0 with the passivant. In each charge that the bare defect or the passivated one held, it also relaxed any new form among the lowest two that another learned potential found from those forms and 32 or more distortions. For the bare and the passivated defect that search had two rounds, whose starts and forms are counted together, repeats included. The second had more and other distortions, and handed up to twice as many forms to r²SCAN. HSE06 relaxed the lowest of them, and further starts. Each charge's lowest state was then solved again with a free spin and a search for lower electronic states. A charge counts only if it stays at the defect, and its periodic images are removed by this study's own solution of Komsa and Pasquarello's model for layered dielectrics. The single points are only of the charges that HSE06 holds. So small a cell can't show a shallow level. A layer's band edges are calculated apart, in the same functional on a k-mesh, and lined up by the potential at its inner atoms. They are the bulk material's, and lack a thin layer's confinement, though a monolayer's are those of the lone sheet. A crystal's have r²SCAN's shift from spin–orbit coupling, which nothing else has, and a glass's lie in the tails of its bands. No energy has vibrations or temperature.", "known_errors": "Against 10 measured activation energies of H₂'s reaction with dangling bonds and of the H's loss, with zero-point terms, HSE06 was 0.35 eV off on average (16% of their size). That missed our marks, but beat predicting no change between like cases. The others' mean misses were: HISS 0.36 eV (17%), r²SCAN 0.39 eV (18%). At the Si and Ge of a channel, its barriers counted from H₂ in the gas were on average 0.33 eV too low (21%), and its energies to free an H atom 0.48 eV too high (18%). Some of the measured barriers count from H₂ dissolved in the oxide, which could move that first error by 0.1 eV (6%) either way. Those are all in Si, SiGe, SiC or SiO₂, and no other material's, passivant's or step's energy was checked. r²SCAN's anharmonic X–H stretches were on average 2.6% from 12 measured ones, some of them on free surfaces. That failed our check, as it did no better between like cases than predicting no change. Against 10 measured levels of dangling bonds at Si and SiC under SiO₂, HSE06 was 0.58 eV off on average (28% of the gap). That failed our check, as it did no better between like cases than predicting no change. On Si its +1/0 levels were on average 0.31 eV too low (28%), and its 0/−1 levels 0.13 eV too high (12%). On SiC those of a C adatom over a second-layer C, which may not be the measured centre, were 2.01 eV too high (62%). Against 46 measured levels of main-group defects in bulk crystals, placed in the middle of such stacks' channels, HSE06 gave a value for 43, and was 0.13 eV off on average (7% of the gap). That missed our marks, but beat predicting no change between like cases. Against 24 measured levels of transition metals placed likewise, HSE06 was 0.18 eV off on average (13% of the gap). That passed our check. Against 9 measured levels in insulators, which are less surely assigned, HSE06 gave a value for 7, and was 0.54 eV off on average (8% of the insulator's calculated gap), mostly too low. That missed our marks, but beat predicting no change between like cases. Against 36 measured valence offsets at insulators, HSE06 was 0.73 eV off on average (36% of their size), mostly too low. That missed our marks, but beat predicting no change between like cases. HSE06's isotropic hyperfine couplings were a median of 22% from 9 measured ones. That missed our marks, but beat predicting no change between like cases. A 4×4 k-mesh moved r²SCAN's formation energies of seven defects by up to 0.03 eV (about 1%) in a stack on Si that is 12 Å wide, and a Si vacancy's by 0.18 eV (about 5%) in one of 11 Å. The search for forms had one round unless the method says two, and it can miss a lower one, above all in a glass. After one round, a harder search put some charge over 0.1 eV lower in r²SCAN in 18 of 70 random defects, by 0.55 eV on average (19% of those formation energies) and up to 1.3. After two, a third round did so in 8 of 50 others, by 0.47 eV on average (23% of those formation energies) and up to 1.0. A state with fewer than two unpaired electrons had our DFT code's light search for lower electronic states, and its standard one lowered none of 180 such states. In 139 defects, VASP's r²SCAN levels on the same structures differed by 0.02 eV on average (0.8% of the first layer's HSE06 gap). In 73 cases drawn at random, a wider search from another seed found a passivated form over 0.1 eV lower in r²SCAN for 21, by up to 3.44 eV (74% of its binding energy). In 69 cases, VASP's r²SCAN binding energy on the same structures differed by 0.03 eV on average (0.5%).", "notes": ["Bare: At a level outside the gap of bixbyite In₂O₃, one of the two charges would in time give its carrier to those bands. It stays at the defect here, since this thin cell's gap is wider or its own atoms hold it.", "With the passivant: Other charges were tried only in r²SCAN, which gave none that HSE06 took up. This cell can't show a shallow level."], "conventions": "Edges, levels and orbitals count from each functional's own valence edge of bixbyite In₂O₃, where that layer comes nearest to the bare defect. A built-in field makes that edge vary with depth, which moves any energy that changes the charge. A binding energy is what it takes to remove the passivant, and a reaction energy is negative where passivation gives energy off. An energy at an edge or at mid-gap has the Fermi level there in bixbyite In₂O₃, and each defect in its lowest held charge. Atoms keep their numbers in the clean stack, added ones follow those, and z runs across the layers. Each near atom is at its periodic image nearest the defect, so a bond may cross the cell's edge. An IAO charge is an atom's charge in our DFT code's intrinsic atomic orbitals.", "band_edges_eV": {"HSE06": {"bixbyite In₂O₃": {"valence": 0.0, "conduction": 2.6}, "amorphous Al₂O₃": {"valence": -0.15, "conduction": 5.29}}, "HISS": {"bixbyite In₂O₃": {"valence": 0.0, "conduction": 3.55}, "amorphous Al₂O₃": {"valence": -0.23, "conduction": 6.28}}, "TASK": {"bixbyite In₂O₃": {"valence": 0.0, "conduction": 2.67}, "amorphous Al₂O₃": {"valence": -0.11, "conduction": 6.01}}, "r²SCAN": {"bixbyite In₂O₃": {"valence": 0.0, "conduction": 1.67}, "amorphous Al₂O₃": {"valence": -0.03, "conduction": 4.34}}, "G₀W₀ from HSE06, in the bulk crystal, on HSE06's scale, with no like correction to the defect's levels": {"known_error": "G₀W₀'s edges aren't shown to be better than the hybrids'. It has no vertex terms or vibrations, its gap of Si is 1.41 eV, or 26% over the 1.12 measured at room temperature, and a start from r²SCAN made seven crystals' gaps 6 to 15% narrower.", "bixbyite In₂O₃": {"valence": -0.86, "conduction": 2.54}}}, "binding_energy_eV": {"against a free Cl atom": {"with both in charge +1": {"HSE06": 2.8, "HISS": 3.12, "r²SCAN": 3.1}, "at the valence edge": {"HSE06": -0.06, "HISS": -0.42, "r²SCAN": 1.04}, "at mid-gap": {"HSE06": 1.24, "HISS": 1.36, "r²SCAN": 1.87}, "at the conduction edge": {"HSE06": 2.54, "HISS": 2.93, "r²SCAN": 2.71}}}, "reaction_energy_at_mid-gap_eV": {"exchanging atoms with Cl₂ molecules": {"HSE06": 0.06, "HISS": -0.15, "r²SCAN": -0.58}, "from HCl, giving off 1/2 H₂": {"HSE06": 1.04, "HISS": 0.87, "r²SCAN": 0.39}}, "effect on the gap of bixbyite In₂O₃": {"bare, it has the charge +2 across the gap, as a fixed charge or an ionised donor; with the passivant, it has the charge +1 across the gap, as a fixed charge or an ionised donor": ["HSE06", "r²SCAN"], "bare, it has a deep level in the gap; with the passivant, it has the charge +1 across the gap, as a fixed charge or an ionised donor": ["HISS"]}, "lowest_held_charges_as_the_Fermi_level_rises_through_that_gap": {"bare": {"HSE06": ["+2"], "HISS": ["+2", "0"], "TASK": ["+2", "0"], "r²SCAN": ["+2"]}, "passivated": {"HSE06": ["+1"], "HISS": ["+1"], "r²SCAN": ["+1"]}}, "charge_transition_levels_eV": {"bare": {"+2/+1, which are never the lowest together in HSE06": {"HSE06": 2.86, "HISS": 3.53, "TASK": 2.44, "r²SCAN": 2.06}, "+2/0": {"HSE06": 2.77, "HISS": 3.45, "TASK": 2.07, "r²SCAN": 1.97}, "+1/0, which are never the lowest together in HSE06": {"HSE06": 2.68, "HISS": 3.36, "TASK": 1.7, "r²SCAN": 1.87}}, "passivated": "No deep level was found."}, "agreement_of_the_functionals": {"spread_of_the_binding_energy_at_mid-gap": "0.63 eV, or 51% of HSE06's binding energy", "all_give_the_reaction_with_the_elements_one_sign": false, "all_give_one_effect_on_the_gap": false}, "bare_at_mid-gap_in_HSE06": [{"charge": "+2", "net_spin_moment_mu_B": 0, "atoms": [{"atom": "In48", "bonds_angstrom": {"O206": 2.062, "O97": 2.09, "O172": 2.12, "O114": 2.183, "O193": 2.185}, "iao_charge": 1.26, "iao_charge_in_the_clean_stack": 1.26}, {"atom": "In39", "bonds_angstrom": {"O70": 2.075, "O66": 2.109, "O102": 2.129, "O83": 2.14, "O87": 2.171}, "iao_charge": 1.22, "iao_charge_in_the_clean_stack": 1.23}, {"atom": "In40", "bonds_angstrom": {"O81": 2.09, "O72": 2.102, "O101": 2.126, "O85": 2.131, "O66": 2.184}, "iao_charge": 1.22, "iao_charge_in_the_clean_stack": 1.22}, {"atom": "In46", "bonds_angstrom": {"O205": 2.034, "O206": 2.051, "O87": 2.138, "O101": 2.187, "O117": 2.199}, "iao_charge": 1.25, "iao_charge_in_the_clean_stack": 1.25}, {"atom": "O117", "bonds_angstrom": {"Al156": 1.767, "In46": 2.199, "In42": 2.221}, "bond_angles_degrees": [96.6, 110.2, 152.6], "iao_charge": -0.87, "iao_charge_in_the_clean_stack": -0.89}, {"atom": "Al121", "bonds_angstrom": {"O194": 1.743, "O119": 1.765, "O180": 1.775, "O188": 1.827}, "bond_angles_degrees": [89.5, 98.5, 101.3, 102.3, 127.5, 142.6], "iao_charge": 1.33, "iao_charge_in_the_clean_stack": 1.29}, {"atom": "Al156", "bonds_angstrom": {"O117": 1.767, "O171": 1.78, "O199": 1.781, "O180": 1.784}, "bond_angles_degrees": [91.1, 102.9, 103.2, 105.9, 110.1, 141.0], "iao_charge": 1.34, "iao_charge_in_the_clean_stack": 1.31}, {"atom": "O206", "bonds_angstrom": {"Al143": 1.851, "In46": 2.051, "In48": 2.062}, "bond_angles_degrees": [104.0, 125.9, 129.9], "iao_charge": -0.84, "iao_charge_in_the_clean_stack": -0.82}], "distances_across_the_defect_angstrom": {"In48–In46": 3.66, "In39–In46": 3.67, "In39–In40": 3.69, "In40–In46": 3.76, "In48–In40": 4.22, "In48–In39": 4.3}, "new_bonds_angstrom": {"In46–O117": 2.2}, "broken_bonds_angstrom": {"O117–Al121": 2.69, "Al156–O206": 3.23}, "largest_move_of_a_host_atom_angstrom": {"within 5 Å": 0.83, "beyond": 0.34}, "included_correction_for_periodic_images_eV": 0.14}], "passivated_in_HSE06": [{"charge": "+1", "net_spin_moment_mu_B": 0, "atoms": [{"atom": "Cl231", "bonds_angstrom": {"In48": 2.427, "In39": 2.452, "In40": 2.545, "In46": 2.792}, "bond_angles_degrees": [87.5, 88.0, 89.3, 95.7, 123.5, 140.4], "iao_charge": -0.09}, {"atom": "O117", "bonds_angstrom": {"Al156": 1.77, "In46": 2.241, "In42": 2.242}, "bond_angles_degrees": [96.2, 107.2, 156.6], "iao_charge": -0.88, "iao_charge_in_the_clean_stack": -0.89}, {"atom": "Al121", "bonds_angstrom": {"O194": 1.74, "O119": 1.763, "O180": 1.784, "O188": 1.844}, "bond_angles_degrees": [88.7, 96.6, 104.8, 105.8, 120.6, 140.5], "iao_charge": 1.31, "iao_charge_in_the_clean_stack": 1.29}, {"atom": "Al128", "bonds_angstrom": {"O221": 1.765, "O213": 1.787, "O196": 1.803, "O228": 1.808}, "bond_angles_degrees": [93.7, 96.9, 100.6, 105.7, 127.0, 136.9], "iao_charge": 1.36, "iao_charge_in_the_clean_stack": 1.32}, {"atom": "O204", "bonds_angstrom": {"Al150": 1.779, "Al157": 1.888, "Al139": 2.019}, "bond_angles_degrees": [91.9, 96.9, 164.2], "iao_charge": -0.89, "iao_charge_in_the_clean_stack": -0.88}, {"atom": "Al133", "bonds_angstrom": {"O217": 1.871, "O210": 1.915, "O165": 1.928, "O180": 1.941, "O221": 1.974, "O230": 2.098}, "iao_charge": 1.33, "iao_charge_in_the_clean_stack": 1.32}, {"atom": "O196", "bonds_angstrom": {"Al158": 1.759, "Al128": 1.803, "Al150": 2.069}, "bond_angles_degrees": [99.8, 118.1, 142.1], "iao_charge": -0.89, "iao_charge_in_the_clean_stack": -0.88}, {"atom": "Al156", "bonds_angstrom": {"O117": 1.77, "O199": 1.788, "O171": 1.795, "O180": 1.817}, "bond_angles_degrees": [88.3, 99.8, 103.0, 106.3, 110.2, 145.9], "iao_charge": 1.34, "iao_charge_in_the_clean_stack": 1.31}], "new_bonds_angstrom": {"In39–Cl231": 2.45, "In40–Cl231": 2.54, "In46–O117": 2.24, "In46–Cl231": 2.79, "In48–Cl231": 2.43, "Al133–O230": 2.1, "Al139–O204": 2.02}, "broken_bonds_angstrom": {"O117–Al121": 2.57, "Al128–O204": 2.8, "Al133–O196": 2.94, "Al156–O206": 2.9}, "largest_move_of_a_host_atom_angstrom": {"within 5 Å": 0.59, "beyond": 0.57}, "included_correction_for_periodic_images_eV": -0.03, "near_atoms_angstrom": {"Cl231": [0.0, 0.0, 0.0], "In48": [0.57, 1.07, 2.1], "In39": [0.7, -1.87, -1.42], "In40": [-2.06, 0.6, -1.37], "O97": [1.58, 2.17, 0.52], "In46": [-1.6, -1.76, 1.46], "O66": [-0.7, -0.75, -2.64], "O206": [-1.11, -0.13, 2.67], "O101": [-2.97, -0.7, 0.12], "O87": [-0.75, -2.97, -0.16], "O81": [-0.77, 2.05, -2.15], "O83": [2.11, -0.39, -2.23], "O102": [2.03, -2.56, 0.17], "O172": [2.14, -0.3, 2.58], "In32": [0.69, 0.82, -3.39], "In37": [0.68, 3.4, -1.1], "In34": [3.23, 1.18, -1.19], "O117": [-0.08, -2.89, 2.67], "In42": [0.72, -4.1, 0.96], "Al156": [-0.23, -2.33, 4.34], "O199": [-0.52, -0.94, 5.42], "O194": [1.86, -5.07, 2.4], "O171": [-1.83, -2.98, 4.84], "O180": [1.1, -3.3, 5.1], "O119": [-0.35, 4.69, 4.06], "Al121": [1.22, -4.67, 3.97], "O217": [2.2, -1.27, 6.43], "O188": [2.71, 4.71, 4.73], "Al133": [1.86, -3.05, 6.88], "O221": [0.21, -2.23, 7.59], "Al158": [-0.9, 4.28, 7.06], "O230": [3.95, -2.98, 6.76], "O210": [2.22, -4.89, 7.27], "O196": [-0.16, -4.74, 8.18], "Al128": [-0.42, -3.14, 8.97], "O165": [2.41, -3.09, 8.72], "O213": [-2.13, -3.29, 9.47], "Al150": [1.64, 4.88, 9.05], "O228": [0.38, -2.16, 10.26], "Al157": [-0.08, 3.48, 10.47], "O204": [0.83, -5.03, 10.62], "Al139": [0.44, -4.7, 12.57]}}], "higher_forms_with_the_passivant": {"charge +1": {"r²SCAN": [{"eV_higher": 0.14, "net_spin_moment_mu_B": 0, "new_bonds_angstrom": {"In39–Cl231": 2.47, "In40–Cl231": 2.54, "In46–Cl231": 2.75, "In48–Cl231": 2.41}, "broken_bonds_angstrom": {"Al156–O206": 2.57}}]}}, "charges_tried_and_not_held_with_the_passivant": {"r²SCAN": {"+3": "the charge or a change of bonds went elsewhere in the stack", "+2": "the charge or a change of bonds went elsewhere in the stack", "0": "an electron lay in the stack's own empty states, wholly or in part"}}, "run_times": ["r²SCAN relaxation in our DFT code, 34 runs (229 to 230 atoms): 59 to 1,002 s each on 16 vCPUs (AMD EPYC, AMD EPYC 9755, Intel Xeon, Intel Xeon 6975P-C).", "search of the defect's forms with the learned potential PET-MAD, 4 runs (229 to 230 atoms): 144 to 194 s each on 16 vCPUs (AMD EPYC, Intel Xeon).", "r²SCAN single point with a search for lower states in our DFT code, 5 runs (229 to 230 atoms): 100 to 189 s each on 16 vCPUs (AMD EPYC, Intel Xeon).", "r²SCAN rough single points on the proposed forms in our DFT code, 6 runs (229 to 230 atoms): 21 to 129 s each on 16 vCPUs (AMD EPYC, Intel Xeon).", "relaxations with a learned potential, and not DFT, 8 runs (229 to 230 atoms): 8 to 12 s each on one shared H100.", "HSE06 relaxation in our DFT code, 7 runs (229 to 230 atoms): 186 to 1,480 s each on 16 vCPUs (AMD EPYC, Intel Xeon, Intel Xeon 6975P-C, Intel Xeon Platinum 8488C).", "HSE06 single point with a search for lower states in our DFT code, 5 runs (229 to 230 atoms): 371 to 1,107 s each on 32 vCPUs (AMD EPYC, AMD EPYC 9755, Intel Xeon).", "HISS single point with a search for lower states in our DFT code, 5 runs (229 to 230 atoms): 462 to 1,255 s each on 32 vCPUs (AMD EPYC, AMD EPYC 9755, Intel Xeon).", "TASK single point with a search for lower states in our DFT code, 4 runs (229 to 230 atoms): 94 to 380 s each on 16 vCPUs (AMD EPYC, Intel Xeon)."]}